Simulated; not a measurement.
{"formula": "Ba2TaO4", "space_group": "I4/mmm", "property": "relaxed structure and formation energy", "method": {"name": "r²SCAN", "program": "dft", "known_error": "On oxides and halides in our tests, it missed measured formation enthalpies by 0.07 eV per atom and volumes by 1% on average. Its competing phases and elements may have used any of our builds. Put on one zero, their energies agreed within 0.13 meV per atom in nine of ten, but about one magnetic run in fifty ended in another state."}, "notes": ["A learned potential took the relaxation's first steps, and DFT finished it. No distortion of lower symmetry was looked for, except any that an order of spins or orbitals brings, so the crystal may be unstable against one.", "The values with spin–orbit coupling rest on a further run, with no atom moved. All the others leave it out.", "The hull is built from a list of measured and predicted phases of these elements, in the same method. Most of those were relaxed by a learned potential and then loosely by DFT, which in a few left the potential's cell as it was.", "In our tests the cohesive energies of 22 transition metals missed by 0.4 eV per atom on average, and a compound carries its elements' errors in proportion.", "The states at the Fermi level are averaged over about 0.1 eV.", "A label such as O1 counts that element's sites, in the structure's order.", "The formation energy is relative to bcc Ba, bcc Ta and O₂ molecules."], "structure": {"cell": {"a": 4.086, "c": 13.428}, "sites": [["Ba", "4e", 0, 0, 0.3507], ["Ta", "2a", 0, 0, 0], ["O", "4c", 0, 0.5, 0], ["O", "4e", 0, 0, 0.1507]], "relaxed_in": "r²SCAN", "before_relaxation": {"source": "a calculated one from the Alexandria database", "space_group": "I4/mmm", "cell": {"a": 4.136, "c": 13.527}, "sites": [["Ba", "4e", 0, 0, 0.3528], ["Ta", "2a", 0, 0, 0], ["O", "4c", 0, 0.5, 0], ["O", "4e", 0, 0, 0.1515]]}}, "values": {"formation_energy_eV_per_atom": -3.049, "energy_above_hull_meV_per_atom": 37, "cohesive_energy_eV_per_atom": 6.39, "band_gap_eV": 0.0, "states_at_fermi_level_per_eV_per_atom": 0.29, "unenhanced_sommerfeld_coefficient_mJ_per_K2_per_mol_of_atoms": 0.67, "density_g_per_cm3": 7.7, "volume_Å3_per_atom": 16.01, "magnetic_order": "none", "formation_energy_with_spin_orbit_eV_per_atom": -3.048, "band_gap_with_spin_orbit_eV": 0.0, "states_at_fermi_level_with_spin_orbit_per_eV_per_atom": 0.3, "dimensions_of_bonding": 3, "is_polar": false, "nearest_neighbours_Å": {"Ta–O": 2.02, "Ba–O": 2.69}, "neighbours": {"Ba": "9 O (1 at 2.69, 4 at 2.86 and 4 at 2.89 Å)", "Ta": "6 O (2 at 2.02 and 4 at 2.04 Å) [TaO₆ octahedron]", "O1": "2 Ta at 2.04 Å (180° apart) and 4 Ba at 2.86 Å", "O2": "1 Ta at 2.02 Å and 5 Ba (1 at 2.69 and 4 at 2.89 Å)"}, "shortest_distances_of_other_pairs_Å": {"Ba–Ta": 3.52, "Ba–Ba": 3.96}, "lowest_mixture_of_other_formulas": [{"formula": "Ba4Ta2O9", "space_group": "P6_3/m", "share_of_atoms": 0.857, "formation_energy_eV_per_atom": -3.232, "structure_is_from": "the Materials Project"}, {"formula": "BaO", "space_group": "Fm-3m", "share_of_atoms": 0.114, "formation_energy_eV_per_atom": -2.759, "structure_is_from": "the Materials Project"}, {"formula": "Ta", "space_group": "P-42_1m", "share_of_atoms": 0.029, "formation_energy_eV_per_atom": -0.01, "lies_below_the_elements_reference": true, "structure_is_from": "the Materials Project"}], "energy_above_that_mixture_meV_per_atom": 37}, "notes_on_the_results": {"notes": ["Through its 9 O, Ba shares faces with 5 Ba and 4 Ta, edges with 4 Ba, and corners with 8 Ba and 1 Ta. Through its 6 O, Ta shares faces with 8 Ba, and corners with 2 Ba and 4 Ta (Ta–O–Ta 180°).", "Learned potentials relaxed some other structures of this formula and put them higher, and DFT didn't calculate them. The nearest is in space group P2_1/c, and is estimated to lie about 130 meV per atom higher.", "The relaxed crystal is itself among the listed phases, one from Alexandria.", "No lower state came from starting with parallel or opposed spins. The first, coarse run had moments, which died in the relaxation."]}, "run_times": {"relaxation_and_ground_state": ["The learned potential PET-MAD, first guess at the structure, which DFT may not use (7 atoms): 11 s on 4 vCPUs (AMD EPYC).", "r²SCAN single point, 11 runs: from 4 s (7 atoms, 256 k-points, light settings) to 14 s (14 atoms, 128 k-points, spin-polarised, light settings) on 4 vCPUs (AMD EPYC), summing to 82 s.", "r²SCAN single point (14 atoms, 144 k-points, spin-polarised, light settings): 9 s on 16 vCPUs (AMD EPYC).", "r²SCAN relaxation, 2 runs (7 atoms, 400 k-points, spin-polarised, 5 steps): 9 to 11 s each on 16 vCPUs (AMD EPYC).", "r²SCAN single point with band energies (7 atoms, 400 k-points, bands at 184 k-points): 20 s on 4 vCPUs (AMD EPYC).", "r²SCAN single point with density of states (7 atoms, 147 k-points, 1,176-point k-mesh for the density of states): 9 s on 4 vCPUs (AMD EPYC).", "r²SCAN+SOC single point with density of states (7 atoms, 147 k-points, 1,176-point k-mesh for the density of states): 8 s on 16 vCPUs (AMD EPYC).", "Together these used 18 vCPU-minutes."]}}